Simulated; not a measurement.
{"material": "amorphous SiO₂/largely crystalline HfO₂ with an oxide layer of 50% Hg and 50% Ta", "family": "dipole layers between amorphous silica and largely crystalline hafnia", "design": {"dopant": "Hg", "codopant": "Ta", "share": 50}, "added_cations_1e14_per_cm2": {"Hg": 3.63, "Ta": 3.63}, "method": "Learned potentials made this structure. NEP89 quenched the two films, and PET-MAD relaxed them, and then, with every mass set to 25 u, melted the middle of the stack at 5000 K, held it at 3200 K for 4.5 ps, cooled it to 1400 K in 9 ps and then to 100 K, and relaxed it. r²SCAN at 500 eV (PAW, Γ point, dipole correction) then relaxed it for up to 12 steps, towards 0.12 eV/Å. Atoms tagged 0 stayed where the potentials put them, and those tagged 2 moved as one body. The undoped stacks' and crystalline oxides' values were calculated beforehand in the DFT code, with the same PAW files. A threshold shift is the vacuum step of a blank, which is the same stack with a layer of HfO₂, less this stack's.", "check_against_measurements": "This method missed its check: for six elements, differences between mean shifts were 0.32 V off, where 0.25 was allowed and predicting no change gives 0.44. That supports a large change's direction, and not its size. The other quantities are unchecked. No measured shift was compared for Hg.", "limits": "There is no silicon channel, gate metal or fixed charge, and the layer was put at the interface by hand. The potentials have no explicit long-range electrostatics. PET-MAD's energies favour large dipoles more than r²SCAN's do, so it probably exaggerates differences between layers. The slab's free faces can set its gap. The melt's height is fixed by an assumed volume for each oxide, which the added thickness mostly repeats.", "note": "This is one small glass. Its step scatters from glass to glass by 0.6 to 1.2 V, depending on the layer, so only the mean of many is a prediction. A state's shares are as the DFT code divides it among the atoms, and another division would give other shares.", "zero_of_the_shifts": "The blank only adds HfO₂ to HfO₂, which should shift nothing, yet its vacuum step lies 0.26 ± 0.05 V from that of the stack with no layer, for an unknown cause. So the zero of these shifts is unsure by about that much, and those from the blank were mostly more negative than the measured ones.", "r2SCAN": {"vacuum_step_hafnia_less_silica_eV": -1.783, "slab_gap_eV": 2.453, "highest_filled_state_shares": {"Si": 0.04, "O": 0.88, "Hf": 0.0, "Hg": 0.08, "Ta": 0.0}, "lowest_empty_state_shares": {"Si": 0.0, "O": 0.5, "Hf": 0.04, "Hg": 0.43, "Ta": 0.04}, "threshold_shift_V": 0.822, "largest_force_left_eV_per_angstrom": 1.658, "dopants": {"Hg": {"effective_coordination_number": 2.17, "oxygen_bond_angstrom": 2.127, "share_of_its_oxygens_on_Si": 0.33, "share_of_its_oxygens_on_Hf": 0.56}, "Ta": {"effective_coordination_number": 4.64, "oxygen_bond_angstrom": 1.915, "share_of_its_oxygens_on_Si": 0.29, "share_of_its_oxygens_on_Hf": 0.53}}, "Si_O_Si_bridges": 44, "oxygens_on_one_Si": 8, "O_O_bonds": 1}, "structure_from_the_learned_potentials": {"cell_angstrom": [10.5, 10.5, 29.0], "elements": "Si O Si O O Si Si O Si O O O O Si O Si O O O O Si O Si O O Si Si Si O O O O Si O O Si O O O Si O O O Si O Si O O O O O O O Si Si O O O O O O O Si Si Si O Si O O Si O O Hf Hf Hf Hf Hf O O O Hf Hf O Hf Hf O O O O O O Hf O O O O O O Hf Hf O Hf O O O O O O Hf O O O Hf O Hf O Hf Hf O O O O O Hf O Hf O O O O O Hf Hf O Hf Hf O O O O O O O O O O Hg O Hg O O O O Hg O O Ta O Hg O Ta Ta O O O Ta", "tags": "1111001010010000000001011110000101010010101000101011001100011111111100112221222221112211211212121111121211121212221211212212121212211221211121221111111111111111111111", "positions_angstrom": [[7.124, 4.767, 8.89], [5.106, 2.723, 11.745], [9.617, 1.062, 13.042], [1.753, 9.553, 12.771], [0.617, 8.298, 5.532], [5.634, 7.336, 8.212], [5.452, 4.267, 11.39], [6.863, 6.361, 8.662], [0.357, 9.096, 12.136], [8.092, 10.269, 7.608], [0.619, 5.64, 5.668], [4.838, 7.824, 9.529], [3.835, 1.949, 5.042], [0.667, 4.243, 6.498], [4.625, 6.351, 7.386], [8.202, 0.136, 6.014], [4.425, 3.103, 7.283], [7.179, 9.641, 5.202], [0.771, 4.534, 8.096], [8.822, 2.155, 8.242], [4.677, 1.736, 8.121], [5.854, 4.258, 9.766], [8.435, 2.931, 6.875], [2.526, 9.006, 9.435], [6.603, 4.959, 12.259], [3.175, 6.135, 12.488], [3.955, 1.73, 11.173], [1.352, 7.004, 6.128], [7.817, 1.752, 5.891], [5.42, 7.312, 5.04], [9.778, 3.491, 6.175], [0.237, 9.29, 10.479], [3.579, 0.453, 5.684], [0.389, 3.494, 10.334], [2.006, 3.444, 6.065], [3.286, 7.696, 10.029], [9.753, 10.49, 5.533], [1.272, 7.04, 7.761], [3.295, 7.559, 11.653], [5.799, 8.831, 5.606], [4.164, 0.253, 11.775], [2.869, 7.014, 5.579], [2.46, 2.315, 11.491], [7.788, 0.97, 8.656], [6.238, 1.427, 8.445], [0.658, 9.84, 6.03], [8.449, 4.534, 9.777], [2.009, 0.063, 5.475], [0.056, 6.058, 9.962], [0.725, 9.852, 7.638], [8.035, 0.536, 10.162], [9.662, 9.919, 12.913], [3.978, 0.544, 7.262], [3.627, 3.347, 5.887], [0.099, 6.042, 12.968], [1.26, 1.001, 9.552], [5.976, 8.555, 7.199], [4.214, 4.76, 5.288], [7.401, 4.099, 7.398], [1.652, 5.626, 12.696], [10.448, 7.562, 12.451], [3.98, 1.771, 9.551], [9.846, 4.704, 10.548], [1.227, 5.908, 8.883], [1.038, 2.079, 10.768], [4.052, 5.068, 11.671], [1.156, 9.903, 9.252], [9.639, 5.047, 12.107], [4.566, 9.791, 5.124], [4.319, 6.324, 5.784], [10.449, 1.516, 11.767], [2.649, 6.239, 9.59], [6.846, 4.387, 22.428], [9.433, 2.634, 23.527], [4.183, 9.636, 23.519], [2.608, 4.29, 18.25], [9.435, 9.634, 23.524], [8.286, 0.888, 23.952], [5.436, 6.135, 21.944], [2.715, 6.136, 22.139], [1.599, 4.387, 22.431], [5.412, 6.274, 19.821], [6.557, 4.304, 20.333], [10.463, 2.814, 19.888], [9.432, 6.133, 23.526], [5.477, 4.39, 23.903], [1.352, 7.844, 20.376], [3.627, 2.544, 18.217], [0.226, 7.889, 23.893], [3.314, 5.441, 16.79], [1.342, 7.178, 15.949], [1.599, 7.888, 22.423], [3.897, 10.099, 17.895], [8.285, 4.387, 23.955], [1.7, 0.988, 16.473], [0.226, 4.382, 23.9], [9.439, 7.635, 19.661], [1.04, 0.918, 20.242], [7.704, 0.782, 18.052], [2.401, 0.839, 18.46], [1.131, 9.709, 18.277], [6.848, 7.882, 22.424], [9.246, 1.487, 16.857], [2.712, 2.639, 22.143], [6.433, 0.884, 20.085], [4.132, 4.675, 19.512], [8.959, 4.39, 16.939], [0.188, 2.629, 21.945], [5.135, 2.567, 19.7], [7.967, 6.133, 22.133], [6.708, 7.95, 20.315], [5.433, 2.645, 21.943], [6.849, 0.887, 22.425], [2.712, 9.638, 22.131], [7.921, 8.052, 18.378], [5.475, 0.888, 23.892], [5.024, 9.58, 16.311], [0.054, 9.442, 19.861], [8.286, 7.88, 23.952], [1.466, 4.371, 20.281], [7.962, 2.639, 22.138], [3.036, 7.891, 23.95], [9.387, 4.647, 19.847], [4.183, 2.638, 23.529], [8.42, 9.421, 16.836], [1.597, 0.887, 22.425], [6.308, 0.733, 16.43], [3.036, 0.885, 23.95], [9.208, 6.951, 17.106], [0.185, 9.638, 21.939], [5.476, 7.887, 23.896], [5.04, 9.642, 19.74], [7.798, 4.189, 18.608], [3.035, 4.39, 23.96], [4.184, 6.138, 23.529], [0.282, 6.166, 19.852], [5.435, 9.633, 21.936], [5.3, 9.784, 14.267], [0.939, 5.619, 18.043], [6.912, 6.131, 18.413], [0.192, 6.132, 21.946], [4.206, 7.813, 19.697], [0.226, 0.882, 23.899], [7.959, 9.634, 22.142], [10.389, 1.614, 14.358], [8.083, 1.548, 12.984], [6.988, 6.97, 11.957], [3.856, 0.844, 20.077], [10.476, 8.993, 16.369], [3.254, 1.201, 14.256], [8.747, 9.995, 19.267], [10.055, 5.882, 14.468], [1.052, 2.686, 18.232], [7.493, 9.345, 11.166], [3.172, 9.003, 15.297], [6.327, 9.414, 18.155], [3.522, 10.141, 13.562], [0.91, 3.955, 15.956], [7.083, 1.193, 14.656], [4.905, 7.592, 16.524], [10.304, 5.619, 16.354], [0.332, 2.147, 16.128], [3.737, 6.446, 13.981], [6.458, 2.732, 18.179], [8.722, 2.297, 19.202], [3.272, 7.025, 15.728]]}, "structure_after_r2SCAN": {"cell_angstrom": [10.5, 10.5, 29.0], "elements": "Si O Si O O Si Si O Si O O O O Si O Si O O O O Si O Si O O Si Si Si O O O O Si O O Si O O O Si O O O Si O Si O O O O O O O Si Si O O O O O O O Si Si Si O Si O O Si O O Hf Hf Hf Hf Hf O O O Hf Hf O Hf Hf O O O O O O Hf O O O O O O Hf Hf O Hf O O O O O O Hf O O O Hf O Hf O Hf Hf O O O O O Hf O Hf O O O O O Hf Hf O Hf Hf O O O O O O O O O O Hg O Hg O O O O Hg O O Ta O Hg O Ta Ta O O O Ta", "tags": "1111001010010000000001011110000101010010101000101011001100011111111100112221222221112211211212121111121211121212221211212212121212211221211121221111111111111111111111", "positions_angstrom": [[7.076, 4.757, 8.872], [5.103, 2.691, 11.738], [9.48, 1.03, 12.961], [1.611, 9.421, 12.736], [0.617, 8.298, 5.532], [5.634, 7.336, 8.212], [5.426, 4.242, 11.363], [6.863, 6.361, 8.662], [0.209, 9.038, 12.042], [8.092, 10.269, 7.608], [0.619, 5.64, 5.668], [4.816, 7.825, 9.52], [3.835, 1.949, 5.042], [0.667, 4.243, 6.498], [4.625, 6.351, 7.386], [8.202, 0.136, 6.014], [4.425, 3.103, 7.283], [7.179, 9.641, 5.202], [0.771, 4.534, 8.096], [8.822, 2.155, 8.242], [4.677, 1.736, 8.121], [5.796, 4.255, 9.744], [8.435, 2.931, 6.875], [2.494, 8.995, 9.477], [6.548, 4.948, 12.253], [3.163, 6.095, 12.443], [3.904, 1.763, 11.16], [1.352, 7.004, 6.128], [7.817, 1.752, 5.891], [5.42, 7.312, 5.04], [9.778, 3.491, 6.175], [0.15, 9.239, 10.413], [3.579, 0.453, 5.684], [0.303, 3.424, 10.248], [2.006, 3.444, 6.065], [3.278, 7.691, 10.035], [9.753, 10.49, 5.533], [1.272, 7.04, 7.761], [3.321, 7.532, 11.672], [5.799, 8.831, 5.606], [3.981, 0.284, 11.828], [2.869, 7.014, 5.579], [2.437, 2.415, 11.454], [7.788, 0.97, 8.656], [6.238, 1.427, 8.445], [0.658, 9.84, 6.03], [8.382, 4.51, 9.776], [2.009, 0.063, 5.475], [0.017, 6.018, 9.946], [0.725, 9.852, 7.638], [8.044, 0.533, 10.171], [9.537, 9.9, 12.808], [3.978, 0.544, 7.262], [3.627, 3.347, 5.887], [0.037, 6.02, 12.864], [1.23, 0.952, 9.613], [5.976, 8.555, 7.199], [4.214, 4.76, 5.288], [7.401, 4.099, 7.398], [1.619, 5.68, 12.706], [10.272, 7.519, 12.368], [3.959, 1.747, 9.551], [9.794, 4.65, 10.487], [1.208, 5.904, 8.874], [1.014, 2.081, 10.764], [3.995, 5.002, 11.636], [1.125, 9.874, 9.236], [9.643, 4.94, 12.068], [4.566, 9.791, 5.124], [4.319, 6.324, 5.784], [10.508, 1.565, 11.891], [2.609, 6.245, 9.624], [6.686, 4.378, 22.44], [9.273, 2.624, 23.539], [4.022, 9.627, 23.532], [2.538, 4.304, 18.288], [9.275, 9.624, 23.536], [8.126, 0.878, 23.964], [5.276, 6.125, 21.956], [2.555, 6.126, 22.152], [1.439, 4.378, 22.443], [5.293, 6.294, 19.871], [6.433, 4.317, 20.36], [10.396, 2.789, 19.884], [9.272, 6.123, 23.538], [5.317, 4.38, 23.915], [1.192, 7.819, 20.394], [3.508, 2.539, 18.27], [0.066, 7.879, 23.905], [3.296, 5.374, 16.814], [1.355, 6.847, 15.871], [1.439, 7.878, 22.435], [3.852, 10.16, 17.809], [8.125, 4.378, 23.967], [1.364, 0.715, 16.475], [0.066, 4.373, 23.913], [9.365, 7.557, 19.422], [0.901, 0.9, 20.217], [7.424, 0.96, 18.254], [2.334, 0.79, 18.5], [1.154, 9.581, 18.379], [6.688, 7.872, 22.437], [9.027, 1.276, 16.904], [2.552, 2.629, 22.155], [6.328, 0.906, 20.106], [4.028, 4.651, 19.592], [8.915, 4.552, 17.092], [0.028, 2.62, 21.957], [4.963, 2.597, 19.769], [7.807, 6.123, 22.145], [6.522, 7.965, 20.328], [5.273, 2.635, 21.956], [6.689, 0.877, 22.437], [2.552, 9.628, 22.144], [7.85, 7.982, 18.205], [5.315, 0.879, 23.904], [4.974, 9.562, 16.261], [-0.083, 9.403, 19.854], [8.126, 7.87, 23.964], [1.359, 4.332, 20.254], [7.801, 2.629, 22.15], [2.876, 7.881, 23.962], [9.288, 4.645, 19.896], [4.023, 2.629, 23.542], [8.76, 8.374, 16.26], [1.436, 0.877, 22.438], [6.544, 0.521, 16.415], [2.876, 0.876, 23.963], [8.824, 6.859, 16.706], [0.024, 9.628, 21.951], [5.316, 7.878, 23.908], [4.97, 9.568, 19.726], [7.69, 4.255, 18.697], [2.875, 4.38, 23.972], [4.024, 6.128, 23.541], [0.205, 6.129, 19.857], [5.275, 9.623, 21.949], [5.054, 9.864, 14.311], [0.841, 5.604, 18.016], [6.779, 6.128, 18.45], [0.031, 6.122, 21.958], [4.077, 7.815, 19.6], [0.066, 0.872, 23.911], [7.798, 9.624, 22.155], [10.098, 1.465, 14.428], [7.97, 1.573, 12.84], [6.867, 6.968, 11.902], [3.753, 0.776, 20.078], [11.064, 9.075, 16.245], [2.792, 1.155, 14.215], [8.725, 9.933, 18.925], [9.972, 5.862, 14.375], [0.946, 2.612, 18.149], [7.387, 9.317, 11.087], [2.986, 8.858, 15.323], [6.353, 9.393, 18.092], [3.278, 10.15, 13.532], [0.628, 3.846, 15.829], [7.049, 1.222, 14.577], [4.993, 7.568, 16.38], [10.374, 5.526, 16.18], [0.086, 1.972, 16.154], [3.782, 6.319, 13.954], [6.302, 2.782, 18.241], [8.612, 2.344, 19.257], [3.348, 6.938, 15.66]]}, "run_times": ["melt and quench of 2 cells with the learned potential PET-MAD, 64 runs (166 atoms): 2,967 to 5,848 s each on 4 vCPUs (AMD EPYC, Intel Xeon).", "r²SCAN relaxation, 120 runs (166 atoms): 178 to 1,209 s each on 16 vCPUs (AMD EPYC, Intel Xeon).", "HSE06 single point, 3 runs (166 atoms): 631 to 930 s each on 16 vCPUs (AMD EPYC, Intel Xeon)."]}